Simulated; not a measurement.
{"formula": "MgCdSeS", "space_group": "P3m1", "property": "relaxed structure and formation energy", "method": {"name": "r²SCAN+rVV10", "program": "dft", "known_error": "On compounds with a large volume per atom in our tests, it missed measured formation enthalpies by 0.06 eV per atom and volumes by 1.7% on average. Its competing phases and elements may have used any of our builds. Put on one zero, their energies agreed within 0.13 meV per atom in nine of ten, but about one magnetic run in fifty ended in another state."}, "notes": ["A learned potential took the relaxation's first steps, and DFT finished it. No distortion of lower symmetry was looked for, except any that an order of spins or orbitals brings, so the crystal may be unstable against one.", "The hull is built from a list of measured and predicted phases of these elements, in the same method. Most of those were relaxed by a learned potential and then loosely by DFT, which in a few left the potential's cell as it was.", "Our list of phases has no other structure of this formula, so none was compared.", "The gap in r²SCAN+rVV10 is typically 20 to 30% too narrow, by our tests."], "structure": {"cell": {"a": 4.176, "c": 6.747}, "sites": [["Mg", "1a", 0, 0, 0], ["Cd", "1b", "1/3", "2/3", 0.4843], ["Se", "1b", "1/3", "2/3", 0.876], ["S", "1a", 0, 0, 0.3619]], "relaxed_in": "r²SCAN+rVV10", "before_relaxation": {"source": "a calculated one from the Open Quantum Materials Database", "space_group": "P3m1", "cell": {"a": 4.214, "c": 6.834}, "sites": [["Mg", "1a", 0, 0, 0], ["Cd", "1b", "1/3", "2/3", 0.4843], ["Se", "1b", "1/3", "2/3", 0.8758], ["S", "1a", 0, 0, 0.3592]]}}, "values": {"formation_energy_eV_per_atom": -1.134, "energy_above_hull_meV_per_atom": 79, "cohesive_energy_eV_per_atom": 3.37, "band_gap_eV": 2.23, "gap_is_direct": true, "least_direct_gap_eV": 2.23, "density_g_per_cm3": 4.04, "volume_Å3_per_atom": 25.47, "magnetic_order": "none", "dimensions_of_bonding": 3, "is_polar": true, "nearest_neighbours_Å": {"Mg–S": 2.44, "Cd–S": 2.55, "Mg–Se": 2.55}, "neighbours": {"Mg": "1 S at 2.44 Å and 3 Se at 2.55 Å [MgSSe₃ tetrahedron]", "Cd": "3 S at 2.55 Å and 1 Se at 2.64 Å [CdS₃Se tetrahedron]", "Se": "3 Mg at 2.55 Å and 1 Cd at 2.64 Å", "S": "1 Mg at 2.44 Å and 3 Cd at 2.55 Å"}, "lowest_mixture_of_other_formulas": [{"formula": "CdSe", "space_group": "P6_3mc", "share_of_atoms": 0.5, "formation_energy_eV_per_atom": -0.726, "structure_is_from": "the Materials Project"}, {"formula": "MgS", "space_group": "Fm-3m", "share_of_atoms": 0.5, "formation_energy_eV_per_atom": -1.699, "structure_is_from": "the Materials Project"}], "energy_above_that_mixture_meV_per_atom": 79}, "notes_on_the_results": {"notes": ["Through its 3 Se and 1 S, Mg shares corners with 6 Mg (Mg–Se–Mg 110°) and 6 Cd. Through its 1 Se and 3 S, Cd shares corners with 6 Mg and 6 Cd (Cd–S–Cd 110°).", "The formation energy is relative to hcp Mg, hcp Cd, trigonal Se and orthorhombic S₈.", "No moments survive from a start with parallel spins.", "The band gap is direct, at Γ."]}, "run_times": {"relaxation_and_ground_state": ["The learned potential PET-MAD, first guess at the structure, which DFT may not use (4 atoms): 12 s on 4 vCPUs (AMD EPYC).", "r²SCAN+rVV10 single point, 2 runs (4 atoms): 11 s (144 k-points, spin-polarised) and 11 s (450 k-points) on 4 vCPUs (AMD EPYC).", "r²SCAN+rVV10 relaxation (4 atoms, 144 k-points, 5 steps): 8 s on 4 vCPUs (AMD EPYC).", "r²SCAN+rVV10 single point with band energies, 2 runs (4 atoms, 144 k-points): 7 s (bands at 4 k-points) and 13 s (bands at 82 k-points) on 4 vCPUs (AMD EPYC).", "Together these used 4.1 vCPU-minutes."]}}